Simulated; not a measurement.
{"formula": "Lu", "space_group": "P6_3/mmc", "property": "the elastic constants, and the bulk, shear and Young's moduli", "method": {"name": "small strains, starting from the crystal as relaxed in PBE", "program": "our DFT code", "run_in": "PBE", "as_run": ["Our DFT code strained the relaxed crystal, in PBE."], "in_general": "The cell is strained slightly along each independent direction, its atoms are relaxed, and the elastic constants are read from the stresses, in the ground state's own method and magnetic order. The moduli are Hill's means for a dense polycrystal at 0 K. They say how a perfect crystal gives at first, and nothing of when it yields or breaks. Our DFT code, VASP or ABINIT gives the forces and stresses, and our own scripts fit the constants to them. Outside our DFT code they also relax the atoms, and they correct VASP's stress for its cutoff."}, "notes": ["Our DFT code strained the relaxed crystal, in PBE."], "structure": {"cell": {"a": 3.507, "c": 5.461}, "sites": [["Lu", "2c", "1/3", "2/3", 0.25]], "relaxed_in": "PBE", "starting_structure": "a measured one from the Crystallography Open Database"}, "values": {"bulk_modulus_in_GPa": 47, "shear_modulus_in_GPa": 32, "Young's_modulus_in_GPa": 79}, "notes_on_the_results": {"notes": ["Elastic constants in GPa (atoms relaxed under strains of about 2%, x along a and y in the plane of a and b): C₁₁ = 91.8, C₁₂ = 29.1, C₁₃ = 21.5, C₃₃ = 94.0, C₄₄ = 30.7.", "A polycrystal, by Hill's mean: bulk modulus 46.9 GPa, shear modulus 32.2 GPa, Young's modulus 78.5 GPa, Poisson's ratio 0.22."]}, "run_times": {"this_calculation": ["Our DFT code, PBE relaxation in a fixed cell for the elastic constants, 2 runs (2 atoms, 7,935 k-points, 1 step): 7 to 10 s each on 4 vCPUs (AMD EPYC).", "Our DFT code, PBE relaxation in a fixed cell for the elastic constants, 2 runs (2 atoms, 7,935 k-points, 3 steps): 23 to 47 s each on 16 vCPUs (AMD EPYC).", "Together these used 20 vCPU-minutes."]}}